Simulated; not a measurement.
{"formula": "BaMo(BO3)2", "space_group": "P-1", "property": "effective masses", "method": {"name": "r²SCAN+U without spin–orbit coupling or phonons, as the bare bands' conductivity masses, averaged over each edge's carriers at 300 K", "program": "Our DFT code and BoltzTraP2 26.3.1"}, "notes": ["A carrier's mass is the harmonic mean over directions.", "The distance to the next band is the least at one k-point, among the states within 0.1 eV of the edge.", "The moments are held in their order, which a real crystal may have lost at 300 K. Another order, even of nearly the same energy, can halve or double a heavy mass.", "These masses can depend strongly on the U, and with the same U two codes differed by a quarter in one of our tests. Real carriers in such a crystal may hop as small polarons, which are left out.", "The remaining notes are on the crystal's structure and ground state.", "The gap in r²SCAN+U may be too narrow, but a U on Mo or W can also open a gap in a crystal that is really a metal.", "r²SCAN+U can choose the wrong magnetic order, or give one to a crystal that really has none.", "With a U, an order of the d orbitals can distort a crystal far more than it really does."], "caution": "Some of these results are doubtful; see the notes after them.", "structure": {"cell": {"a": 5.026, "b": 5.113, "c": 6.322, "alpha": 91.62, "beta": 111.6, "gamma": 119.34}, "sites": [["Ba", "1a", 0, 0, 0], ["Mo", "1g", 0, 0.5, 0.5], ["B", "2i", 0.462, 0.2264, 0.6999], ["O", "2i", 0.2284, 0.5505, 0.2912], ["O", "2i", 0.2457, 0.3155, 0.7012], ["O", "2i", 0.3977, 0.9395, 0.7209]], "relaxed_in": "r²SCAN+U (U = 2.7 eV on Mo)", "starting_structure": "a calculated one from the Alexandria database"}, "values": {"electron_mass_mₑ": 3.1, "electron_masses_by_direction_mₑ": {"at 3° from a": 1.2, "at 28° from the normal to the ac plane": 13, "at 13° from the normal to the ab plane": 33}, "electron_density_of_states_mass_mₑ": 5.0, "effective_density_of_conduction_states_at_300_K_per_cm3": 2.8e+20, "distance_to_the_next_conduction_band_of_its_spin_eV": 1.12, "hole_mass_mₑ": 5.9, "hole_masses_by_direction_mₑ": {"at 9° from b": 2.8, "at 9° from the normal to the bc plane": 7.8, "at 2° from c": 36}, "hole_density_of_states_mass_mₑ": 11, "effective_density_of_valence_states_at_300_K_per_cm3": 9.2e+20, "distance_to_the_next_valence_band_of_its_spin_eV": 0.04}, "ground_state": {"method": "r²SCAN+U", "program": "our DFT code", "energy_above_hull_meV_per_atom": 29, "magnetic_order": "antiferromagnetic"}, "repeats": [{"of": "a calculation of effective masses", "report": ["Carrier masses, on the structure that our DFT code relaxed, by BoltzTraP2 on VASP's bands in r²SCAN+U without spin–orbit coupling, whose gap is 1.54 eV. They are averaged over the carriers in all of a band edge's valleys at 300 K, with one relaxation time.", "Electrons: 1.22 mₑ at 3° from a, 12.4 at 25° from the normal to the ac plane and 39.1 at 10° from the normal to the ab plane, with a harmonic mean of 3.24. Their density-of-states mass, with all bands and valleys, is 5.22 mₑ. At the edge's own wavevector, the next band of its spin lies 1.03 eV higher. Among the states within 0.1 eV of the edge, that vertical distance falls to about 1.01 eV.", "Holes: 3.93 mₑ at 10° from b, 10.5 at 10° from the normal to the bc plane and 39.5 at 2° from c, with a harmonic mean of 8.01. Their density-of-states mass, with all bands and valleys, is 13.1 mₑ. At the edge's own wavevector, the next band of its spin lies 0.22 eV lower. Among the states within 0.1 eV of the edge, that vertical distance falls to about 0.03 eV.", "The magnetic cell is twice as large as the crystal's primitive cell. That folds the bands, so the next band can be the same one, brought from another wavevector.", "Each run chooses its own uniform k-mesh, which here has 216 points, so part of any difference from another run may be the mesh's.", "These masses can depend strongly on the U, and with the same U two codes differed by a quarter in one of our tests. Real carriers in such a crystal may hop as small polarons, which are left out.", "VASP can't search for the lowest filling of the d orbitals, so it was started from the one that our DFT code found, and kept that."], "run_times": {"this_calculation": ["Our DFT code, r²SCAN+U single point, 3 runs (20 atoms, spin-polarised): from 7 s (40 k-points) to 19 s (168 k-points) on 16 vCPUs (AMD EPYC), summing to 34 s.", "Our DFT code, r²SCAN+U single point, 2 runs (20 atoms, 24 k-points, spin-polarised, light settings): 14 s each on 4 vCPUs (AMD EPYC).", "Our DFT code, r²SCAN+U search for the lowest filling of the orbitals, 2 runs (20 atoms, 18 k-points, spin-polarised, light settings): 15 to 77 s each on 4 vCPUs (AMD EPYC).", "BoltzTraP2, band interpolation and Boltzmann transport (20 atoms, 6 bands, 564 irreducible k-points): 8 s on 4 vCPUs (AMD EPYC)."]}}], "notes_on_the_results": {"notes": ["The magnetic cell is twice as large as the crystal's primitive cell. That folds the bands, so the next band can be the same one, brought from another wavevector.", "The remaining notes are on the crystal's structure and ground state.", "The crystal's relaxation began in space group R-3 with 10 atoms in the primitive cell, and didn't keep that symmetry."], "on_the_method": {"known_error": "We have no test on magnets or on bands as narrow as its electrons' and holes', whose masses depend strongly on the functional and the U, and whose real carriers often hop as small polarons."}}, "run_times": {"this_property": ["Our DFT code, r²SCAN+U single point with band energies, 5 runs (20 atoms, 144 k-points, spin-polarised): from 32 s (bands at 110 k-points) to 42 s (bands at 320 k-points) on 16 vCPUs (AMD EPYC), summing to 3.1 min.", "BoltzTraP2, band interpolation and Boltzmann transport (20 atoms, 6 bands, 647 irreducible k-points): 11 s on 4 vCPUs (AMD EPYC).", "Together these used 51 vCPU-minutes."]}}